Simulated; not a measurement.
{"formula": "Mn2SnS4", "space_group": "Cmmm", "property": "lattice thermal conductivity", "of": {"temperature_K": 300}, "method": {"name": "the phonons' Boltzmann equation with three-phonon, four-phonon and isotope scattering but none by spins, and wave-like tunnelling between branches, on forces from r²SCAN", "program": "The DFT code, phono3py 4.13 and FourPhonon 1.3, with our own scripts for the force constants", "known_error": "In our test of r²SCAN near 300 K on 7 crystals with such strongly damped phonons, it was typically a factor of 1.4 from the measured value, and mostly too low. None of those was a metal or a magnet, or held hydrogen."}, "notes": ["The crystal is taken as perfectly ordered, and any mixing of its elements on one kind of site, as in a solid solution, would usually lower the conductivity, and greatly if their masses differ widely.", "The conductivity is a mean over directions, for the perfect lattice as it is at 0 K, whether or not that survives to this temperature.", "The force constants were fitted to the forces in 148 randomly displaced supercells, with Born charges found by perturbation theory with PBEsol+U, on the crystal as relaxed in that, with a U of 3.9 eV on Mn.", "The forces are those of the antiferromagnetic state that was calculated, at 0 K. Heat that the spins carry is left out, and so is their scattering of phonons. That scattering would lower the lattice's part, above all where the spins are disordered. In our test at 300 K, MnF₂, MnO and MnTe, and NiO and Fe₂O₃ with a U, came out at 0.7 to 1.4 times their measured conductivities, but Cr₂O₃ at 3.4 times.", "The strongest bonds set the cubic forces' share, which says little of a loosely held atom.", "The carriers' medians are weighted by the heat that each mode carries, and that of the free path needn't be the product of the other two. These medians follow whichever modes still carry the heat, so more scattering can raise them.", "Branches are counted from the lowest at each wavevector.", "The phonons' mesh has 1,530 wavevectors, and a listed mode's share of the heat is that of all its equivalent wavevectors together. The modes nearest Γ also stand for the longer waves that the mesh misses, so their shares, and those of the lowest frequencies, depend on the mesh.", "Tunnelling between branches is in the conductivity, and is left out of the shares of the heat and of the medians.", "The grains' walls are taken to scatter every phonon. The values by axis within one grain have the bulk crystal's tunnelling.", "An element's sites are numbered in the order in which the structure lists them.", "The heat capacity and the diffusivity too are the vibrations' alone.", "Wavevectors q are in the reciprocal axes of the conventional cell.", "The values leave out spin–orbit coupling.", "The remaining notes are on the crystal's structure and ground state.", "r²SCAN can choose the wrong magnetic order, or give one to a crystal that really has none."], "caution": "Some of these results are doubtful; see the notes after them.", "structure": {"cell": {"a": 7.361, "b": 10.434, "c": 3.666}, "sites": [["Mn", "4e", 0.25, 0.25, 0], ["Sn", "2c", 0.5, 0, 0.5], ["S", "4g", 0.2564, 0, 0], ["S", "4j", 0, 0.2559, 0.5]], "relaxed_in": "r²SCAN", "starting_structure": "a calculated one from the Materials Project"}, "values": {"conductivity_W_per_m_K": 2.7, "conductivity_by_axis_W_per_m_K": {"a": 2.1, "b": 2.2, "c": 3.8}, "isotopically_pure_conductivity_W_per_m_K": 2.7, "conductivity_in_100_nm_grains_W_per_m_K": 1.9, "conductivity_by_axis_within_one_100_nm_grain_W_per_m_K": {"a": 1.4, "b": 1.6, "c": 2.7}, "frequency_below_which_heat_is_carried_in_100_nm_grains_cm-1": {"50%": 68, "90%": 206}, "percent_of_heat_by_the_lowest_three_branches_in_100_nm_grains": 63, "lattice_thermal_diffusivity_mm2_per_s": 1.4, "isochoric_heat_capacity_MJ_per_m3_K": 1.9, "heat_carriers": {"median_free_path_nm": 27, "median_speed_km_per_s": 2.8, "median_lifetime_ps": 8.1, "percent_of_heat_capacity_that_carries_half_the_heat": 0.53}, "frequency_below_which_heat_is_carried_cm-1": {"50%": 49, "90%": 168}, "percent_of_heat_by_frequency_cm-1": {"0 to 25": 23, "25 to 50": 29, "50 to 75": 19, "75 to 100": 9, "100 to 125": 5, "125 to 150": 4, "150 to 175": 2, "175 to 200": 2, "200 to 225": 2, "225 to 250": 2, "over 250": 3}, "percent_of_heat_by_branch": {"1": 18, "2": 31, "3": 26, "4": 5, "5": 3, "6": 2, "7 to 21": 15}, "modes_that_carry_the_most_heat": [{"branch": 3, "at": "q = (0, 0, 1/17)", "equivalent_wavevectors": 2, "frequency_cm-1": 30, "speed_km_per_s": 5.6, "lifetime_ps": 55, "percent_of_heat": 4.6}, {"branch": 2, "at": "q = (0, 0, 1/17)", "equivalent_wavevectors": 2, "frequency_cm-1": 17, "speed_km_per_s": 3.1, "lifetime_ps": 130, "percent_of_heat": 3.4}, {"branch": 3, "at": "q = (1/9, 0, 0)", "equivalent_wavevectors": 2, "frequency_cm-1": 23, "speed_km_per_s": 4.3, "lifetime_ps": 72, "percent_of_heat": 3.4}, {"branch": 1, "at": "q = (1/9, 0, 1/17)", "equivalent_wavevectors": 4, "frequency_cm-1": 22, "speed_km_per_s": 2.8, "lifetime_ps": 90, "percent_of_heat": 3.3}, {"branch": 2, "at": "q = (1/9, 1/5, 1/17)", "equivalent_wavevectors": 8, "frequency_cm-1": 30, "speed_km_per_s": 3.0, "lifetime_ps": 34, "percent_of_heat": 2.8}, {"branch": 2, "at": "q = (1/9, 0, 0)", "equivalent_wavevectors": 2, "frequency_cm-1": 15, "speed_km_per_s": 3.0, "lifetime_ps": 110, "percent_of_heat": 2.5}, {"branch": 2, "at": "q = (0, 1/5, 0)", "equivalent_wavevectors": 2, "frequency_cm-1": 20, "speed_km_per_s": 3.0, "lifetime_ps": 77, "percent_of_heat": 2.4}, {"branch": 3, "at": "q = (0, 1/5, 1/17)", "equivalent_wavevectors": 4, "frequency_cm-1": 44, "speed_km_per_s": 5.2, "lifetime_ps": 16, "percent_of_heat": 2.2}], "heat_capacity_weighted_anharmonic_linewidth_percent_of_frequency": 4.7, "cubic_forces_at_classical_thermal_displacements_percent_of_harmonic": 20, "four_phonon_percent_of_heat_carrying_phonons_scattering": 8, "tunnelling_percent_of_conductivity": 9}, "ground_state": {"method": "r²SCAN", "program": "dft", "energy_above_hull_meV_per_atom": 19, "magnetic_order": "antiferromagnetic"}, "notes_on_the_results": {"notes": ["The conductivity would be 8% higher without four-phonon scattering, and unchanged in the relaxation-time approximation.", "Our own correction for the longest sound waves, which phono3py's mesh samples poorly, gives 13% of the conductivity.", "Tunnelling isn't calculated again for the mean values without four-phonon scattering, with one isotope of each element and in grains, but is held at 0.24 W/(m K).", "By the fitted force constants, the lowest optical mode at Γ is 74 cm⁻¹, with 60% of its kinetic energy on Mn, 29% on Sn and 11% on S; and the lowest mode of the waves that double the cell, at q = (1/2, 1/2, 0), is 46 cm⁻¹, with 55% of its kinetic energy on Sn, 30% on S (19% on S1 and 11% on S2) and 15% on Mn.", "At 300 K its phonons are strongly damped. Heat then also shifts their frequencies, which is left out, and can change the value by a third or more.", "A separate calculation of its harmonic spectrum, by frozen waves, found no imaginary mode at its own wavevectors.", "The remaining notes are on the crystal's structure and ground state.", "Without a U, the gap in r²SCAN of a compound with moments on an open d shell can be several times too narrow."]}, "run_times": {"this_property": ["Drawing of randomly displaced supercells: 1 s on 4 vCPUs (AMD EPYC).", "r²SCAN single point, 146 runs (spin-polarised): from 9 s (21 atoms, 18 k-points) to 48 s (35 atoms, 32 k-points) on 16 vCPUs, summing to 39 min.", "r²SCAN single point, 6 runs (21 atoms, 15 k-points, spin-polarised): 20 to 27 s each on 4 vCPUs (AMD EPYC), summing to 2.2 min.", "PBEsol+U single point, 2 runs (7 atoms, spin-polarised): 6 s (72 k-points) and 12 s (250 k-points) on 4 vCPUs (AMD EPYC).", "PBEsol+U relaxation (7 atoms, 72 k-points, spin-polarised, 5 steps): 11 s on 4 vCPUs (AMD EPYC).", "PBEsol+U single point with band energies (7 atoms, 250 k-points, bands at 251 k-points, spin-polarised): 11 s on 16 vCPUs (AMD EPYC).", "PBEsol+U single point with band energies (7 atoms, 250 k-points, bands at 31 k-points, spin-polarised): 8 s on 4 vCPUs (AMD EPYC).", "PBEsol+U DFPT permittivity and Born charges with their ground state (7 atoms, 144 k-points, 576-point k-mesh for the field's response in a reduced basis, 960-point k-mesh for the sum of the electric susceptibility, spin-polarised): 2.3 min on 16 vCPUs (AMD EPYC).", "phono3py and FourPhonon, phonon Boltzmann transport with three-phonon scattering and randomly sampled four-phonon processes, after a fit of force constants to given forces (7 atoms, 1,530 three-phonon q-points): 3.5 min on 16 vCPUs (Intel Xeon).", "Together these used 12 vCPU-hours."]}}